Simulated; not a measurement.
{"formula": "HfZr3Sn2", "space_group": "P-4m2", "property": "electric field gradients and quadrupole couplings", "method": {"name": "r²SCAN", "program": "dft", "known_error": "In our tests on 74 crystals, none a known magnet or with a U, 83 quadrupole couplings lay typically 10% from the measured ones, but small ones can be far off, and in four salts with nearly degenerate d orbitals Fe's Mössbauer splittings were mostly 1.6 to 3 times too large."}, "notes": ["The gradients are for atoms at rest. Vzz is the tensor's principal value of largest size. A coupling is the size of eQVzz/h, for the isotope's tabulated quadrupole moment Q (Stone, IAEA, INDC(NDS)-0833, 2021). A site's number counts its element's sites in the structure's order.", "Spin–orbit coupling is left out, which can move the gradients at and beside Hf and Sn. In our tests it moved some heavy elements' by next to nothing, and Bi's in Bi₂Se₃ by over half."], "caution": "Some of these results are doubtful; see the notes after them.", "structure": {"cell": {"a": 4.143, "c": 7.998}, "sites": [["Hf", "1a", 0, 0, 0], ["Zr", "1b", 0.5, 0.5, 0], ["Zr", "2g", 0, 0.5, 0.3531], ["Sn", "2g", 0, 0.5, 0.7233]], "relaxed_in": "r²SCAN", "starting_structure": "a calculated one from the Alexandria database"}, "values": {"sites": {"Hf": {"Vzz_1e21_V_per_m2": -7.05, "asymmetry": 0.07, "Vzz_axis": "along c", "isotope": "177Hf", "quadrupole_coupling_size_MHz": 575, "highest_NQR_line_MHz": 123}, "Zr1": {"Vzz_1e21_V_per_m2": -3.81, "asymmetry": 0.06, "isotope": "91Zr", "quadrupole_coupling_size_MHz": 16.2, "highest_NQR_line_MHz": 4.86}, "Zr2": {"Vzz_1e21_V_per_m2": -6.68, "asymmetry": 0.0, "isotope": "91Zr", "quadrupole_coupling_size_MHz": 28.4, "highest_NQR_line_MHz": 8.53}, "Sn": {"Vzz_1e21_V_per_m2": -3.52, "asymmetry": 0.27}}}, "ground_state": {"method": "r²SCAN", "program": "dft", "energy_above_hull_meV_per_atom": 61, "magnetic_order": "antiferromagnetic", "kind_of_order_is_decided_in_this_method": false}, "notes_on_the_results": {"notes": ["At Zr1, Zr2 and Sn, a coarser mesh of k-points may change the gradient by up to a quarter, or by 0.04 × 10²¹ V/m² where it is small.", "The gradients are those of the magnetic state, whose order, uneven filling of the orbitals or slight distortion can give a site a gradient or an asymmetry that the structure's symmetry forbids. Where it makes a site's atoms differ, the largest is given. Vzz runs from −3.52 to −3.42 at Sn. An NQR line leaves out the hyperfine field of that order, which would split it.", "The remaining notes are on the crystal's structure and ground state.", "The magnetic order is undecided, since the lowest states are too close to rank with confidence. Only some starts reach its moments, and DFT often gives such a metal moments that the real one lacks, so this one's may not be real."]}, "run_times": {"this_property": ["r²SCAN single point with electric field gradients, 2 runs (12 atoms, spin-polarised): 88 s (350 k-points) and 1.9 min (720 k-points) on 16 vCPUs (AMD EPYC)."]}}